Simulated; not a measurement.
{"formula": "KPaPuS4", "space_group": "Imma", "property": "Bader charges", "method": {"name": "r²SCAN+rVV10, with Bader's analysis of the density", "program": "our DFT code", "known_error": "In our tests on over 100 crystals, our DFT code's and VASP's mean charges of an element differed by 0.01 e in the median, and by about 0.3 e at most, in perchlorates, where our DFT code's match a calculation with all the electrons."}, "notes": ["A Bader charge is not an oxidation state: in a salt it's usually smaller, and in an alloy it also counts how the atoms share the space.", "Our own script averages the atoms' charges, and gives any maximum of the density on a bond between two like atoms of a non-metal or metalloid to those atoms.", "The values leave out spin–orbit coupling.", "The remaining notes are on the crystal's structure and ground state.", "Few compounds of Pa have been made, so a missing competing phase is likelier than usual.", "A partly filled 5f shell has several states in r²SCAN, and a calculation can end in one that is up to 0.1 eV per atom above the lowest, with another gap and another ranking of the magnetic orders.", "The ground state's moments on protactinium and plutonium are the spins alone, without the orbital moments that spin–orbit coupling brings. The real moments on protactinium and plutonium, and their order, may be quite different, or they may vanish.", "r²SCAN puts the filled 5f levels of protactinium and plutonium too high and the empty ones too low, so the real gap may be much wider than r²SCAN's.", "r²SCAN+rVV10 can choose the wrong magnetic order, or give one to a crystal that really has none."], "caution": "The crystal's structure or ground state is in some doubt; see the notes after the results.", "structure": {"cell": {"a": 8.415, "b": 8.519, "c": 11.899}, "sites": [["K", "4e", 0, 0.25, 0.6239], ["Pa", "4c", 0.25, 0.25, 0.25], ["Pu", "4a", 0, 0, 0], ["S", "8h", 0, 0.0407, 0.2362], ["S", "8i", 0.2147, 0.25, 0.0224]], "relaxed_in": "r²SCAN+rVV10", "starting_structure": "a calculated one from the Alexandria database"}, "values": {"mean_charges_e": {"K": 0.83, "Pa": 2.25, "Pu": 1.84, "S": -1.23}, "mean_basin_volumes_Å3": {"K": 22.3, "Pa": 21.0, "Pu": 21.6, "S": 35.6}}, "ground_state": {"method": "r²SCAN+rVV10", "program": "our DFT code", "energy_above_hull_meV_per_atom": 106, "magnetic_order": "ferromagnetic", "kind_of_order_is_decided_in_this_method": false}, "notes_on_the_results": {"notes": ["The basins leave out 3% of the cell, where the density is under 0.001 electrons per bohr³.", "The remaining notes are on the crystal's structure and ground state.", "The magnetic order is undecided, since the lowest states are too close to rank with confidence."]}, "run_times": {"this_property": ["Our DFT code, r²SCAN+rVV10 single point with Bader charges (14 atoms, 6×6×6 k-mesh, spin-polarised): 1.9 min on 16 vCPUs (Intel Xeon)."]}}